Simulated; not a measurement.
{"formula": "MgFeP4O12", "space_group": "C2/c", "property": "band gap and magnetic moments under pressure", "method": {"name": "r²SCAN+U (U = 2.5 eV on Fe), from cells of slightly less and more volume with the shape and atoms relaxed, at 0 K", "program": "dft", "known_error": "In our tests of r²SCAN on nine mostly stiff crystals without moments, the gap's dE/d ln V was on average 1.0 eV from the measured one and its dE/dP 7 meV per GPa, though a soft crystal's error per GPa can be many times that, and those tests say nothing of a magnet's slopes."}, "notes": ["The remaining notes are on the crystal's structure and ground state.", "In our tests on oxides, the gap in r²SCAN with a U missed measured ones by 0.5 eV on average, and was about as often too wide as too narrow.", "r²SCAN+U can choose the wrong magnetic order, or give one to a crystal that really has none."], "caution": "Some of these results are doubtful; see the notes after them.", "values": {"gap_slope_with_pressure_meV_per_GPa": -1.0, "gap_slope_with_log_volume_eV": 0.06, "least_direct_gap_slope_with_log_volume_eV": 0.09, "log_moment_slope_with_log_volume": 0.0, "hydrostatic_bulk_modulus_GPa": 66.8}, "structure": {"cell": {"a": 11.86, "b": 8.301, "c": 10.035, "beta": 119.12}, "sites": [["Mg", "4e", 0, 0.5497, 0.25], ["Fe", "4c", 0.25, 0.25, 0], ["P", "8f", 0.01, 0.2392, 0.4784], ["P", "8f", 0.1965, 0.009, 0.6957], ["O", "8f", 0.0316, 0.379, 0.4044], ["O", "8f", 0.0436, 0.2638, 0.9143], ["O", "8f", 0.0787, 0.1113, 0.1501], ["O", "8f", 0.1428, 0.1426, 0.5647], ["O", "8f", 0.198, 0.4241, 0.8185], ["O", "8f", 0.2284, 0.0788, 0.8452]], "relaxed_in": "r²SCAN+U (U = 2.5 eV on Fe)", "starting_structure": "a calculated one from the Materials Project"}, "ground_state": {"method": "r²SCAN+U", "program": "dft", "energy_above_hull_meV_per_atom": 0, "band_gap_eV": 3.79, "magnetic_order": "antiferromagnetic"}, "notes_on_the_results": {"notes": ["With 2% less and more volume (steps of 0.02 in ln V), and the shape and atoms relaxed, in the same magnetic order, the pressure changes by +1.38 and −1.29 GPa, which is a bulk modulus of 66.8 GPa. Each 1% of volume changes a by 0.53%, b by 0.22% and c by 0.33%, and the angles too.", "The r²SCAN+U gap changes by −2 meV when squeezed and by +1 meV when stretched, so dE/d ln V is 0.06 eV and dE/dP is −1.0 meV per GPa.", "The least direct gap changes by −2 meV when squeezed and by +1 meV when stretched, so its dE/d ln V is 0.09 eV and its dE/dP is −1.3 meV per GPa.", "The integral of the spin density's size, which is 0.22 μB per atom, changes by 0.00% when squeezed and by 0.00% when stretched, so d ln m/d ln V is 0.00.", "A slope of under 1 eV in the volume is within the method's error, so even its sign is unsure."]}, "run_times": {"this_property": ["r²SCAN+U relaxation in a fixed cell, 7 runs (36 atoms, 100 k-points, spin-polarised): from 87 s (3 steps) to 4.2 min (7 steps) on 16 vCPUs (AMD EPYC), summing to 20 min.", "r²SCAN+U single point with band energies, 3 runs (36 atoms, 100 k-points, bands at 56 k-points, spin-polarised): 68 to 73 s each on 16 vCPUs (AMD EPYC), summing to 3.5 min.", "Together these used 6.4 vCPU-hours."]}}